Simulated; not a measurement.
{"formula": "Y2Pd6As3", "space_group": "P-62m", "property": "relaxed structure and formation energy", "method": {"name": "r²SCAN", "program": "dft", "known_error": "On compounds other than oxides and halides in our tests, it missed measured formation enthalpies by 0.06 eV per atom and volumes by 1.6% on average. Its competing phases and elements may have used any of our builds. Put on one zero, their energies agreed within 0.13 meV per atom in nine of ten, but about one magnetic run in fifty ended in another state."}, "notes": ["A learned potential took the relaxation's first steps, and DFT finished it. No distortion of lower symmetry was looked for, except any that an order of spins or orbitals brings, so the crystal may be unstable against one.", "The hull is built from a list of measured and predicted phases of these elements, in the same method. Most of those were relaxed by a learned potential and then loosely by DFT, which in a few left the potential's cell as it was.", "In our tests the cohesive energies of 22 transition metals missed by 0.4 eV per atom on average, and a compound carries its elements' errors in proportion.", "The states at the Fermi level are averaged over about 0.1 eV.", "A label such as Pd1 counts that element's sites, in the structure's order.", "The formation energy is relative to hcp Y (ferromagnetic in r²SCAN, unlike the real metal; the moments lower that metal by about 40 meV per Y atom), fcc Pd (ferromagnetic in r²SCAN, unlike the real metal; the moments lower that metal by about 10 meV per Pd atom) and black As (not its usual form).", "Our list of phases has no other structure of this formula, so none was compared."], "values": {"formation_energy_eV_per_atom": -0.84, "energy_above_hull_meV_per_atom": 47, "cohesive_energy_eV_per_atom": 4.61, "band_gap_eV": 0.0, "states_at_fermi_level_per_eV_per_atom": 0.38, "unenhanced_sommerfeld_coefficient_mJ_per_K2_per_mol_of_atoms": 0.89, "density_g_per_cm3": 8.6, "volume_Å3_per_atom": 18.27, "magnetic_order": "none", "dimensions_of_bonding": 3, "is_polar": false, "nearest_neighbours_Å": {"Pd–As": 2.41, "Y–Pd": 3.0}, "neighbours": {"Y": "9 Pd (3 at 3.00 and 6 at 3.36 Å) and 6 As at 3.16 Å [YAs₆ trigonal prism]", "Pd1": "2 As at 2.44 Å (122° apart), 6 Pd (2 at 2.72 and 4 at 2.90 Å) and 2 Y at 3.00 Å", "Pd2": "3 As (1 at 2.41 and 2 at 2.52 Å), 4 Pd at 2.90 Å and 4 Y at 3.36 Å", "As": "5 Pd (1 at 2.41, 2 at 2.44 and 2 at 2.52 Å) and 4 Y at 3.16 Å"}, "lowest_mixture_of_other_formulas": [{"formula": "Y3Pd7As4", "space_group": "C2/m", "share_of_atoms": 0.81, "formation_energy_eV_per_atom": -0.984, "structure_is_from": "Alexandria"}, {"formula": "Pd3As", "space_group": "I-4", "share_of_atoms": 0.132, "formation_energy_eV_per_atom": -0.368, "structure_is_from": "the Materials Project"}, {"formula": "YPd5As", "space_group": "P4/mmm", "share_of_atoms": 0.058, "formation_energy_eV_per_atom": -0.723, "structure_is_from": "Alexandria"}], "energy_above_that_mixture_meV_per_atom": 47}, "structure": {"cell": {"a": 7.373, "c": 4.268}, "sites": [["Y", "2c", "1/3", "2/3", 0], ["Pd", "3f", 0.2127, 0, 0], ["Pd", "3g", 0.7002, 0, 0.5], ["As", "3g", 0.3731, 0, 0.5]], "relaxed_in": "r²SCAN", "before_relaxation": {"source": "a guess, made by putting other elements into a known structure and scaling its cell", "space_group": "P-62m", "cell": {"a": 7.4, "c": 4.297}, "sites": [["Y", "2c", "1/3", "2/3", 0], ["Pd", "3f", 0.2088, 0, 0], ["Pd", "3g", 0.6994, 0, 0.5], ["As", "3g", 0.3675, 0, 0.5]]}}, "notes_on_the_results": {"notes": ["Through its 6 As, Y shares faces with 2 Y, edges with 3 Y and 9 Pd, and corners with 6 Y (Y–As–Y 146°) and 12 Pd. Through its 2 As, Pd1 shares edges with 2 Y, and corners with 4 Y and 8 Pd (Pd–As–Pd 72 to 122°). Through its 3 As, Pd2 shares edges with 4 Y, and corners with 4 Y and 12 Pd (Pd–As–Pd 72 to 131°).", "No lower state came from starting with parallel spins."]}, "run_times": {"relaxation_and_ground_state": ["The learned potential PET-MAD, first guess at the structure, which DFT may not use (11 atoms): 15 s on 4 vCPUs (AMD EPYC).", "r²SCAN single point, 5 runs (11 atoms): from 15 s (200 k-points, light settings) to 39 s (588 k-points) on 4 vCPUs (Intel Xeon), summing to 2.5 min.", "r²SCAN relaxation (11 atoms, 225 k-points, 6 steps): 14 s on 16 vCPUs (Intel Xeon).", "r²SCAN single point with band energies (11 atoms, 243 k-points, bands at 116 k-points): 23 s on 16 vCPUs (Intel Xeon).", "Together these used 21 vCPU-minutes."]}}